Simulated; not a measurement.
{"formula": "MgNbRh2", "space_group": "Fm-3m", "property": "optical response and colour of a metal", "method": {"name": "r²SCAN", "program": "dft", "known_error": "In our tests on 21 metals, its reflectance near 633 nm missed the measured one by 4 percentage points in the median, but by 19 to 28 in copper, TiN and AuAl₂, and in an earlier test by 38 in VN."}, "notes": ["The spectrum is that of independent particles, without local fields or spin–orbit coupling. The free electrons' damping isn't calculated, but taken as 0.1 eV. The transitions between bands are smeared by 0.1 eV, and their lifetimes, which would smooth peaks and dips, are left out.", "A reflectance is a flat surface's at normal incidence, and the colour is that of its mirror reflection in daylight. They and ε are means over polarisations. The film is free-standing and has that mean ε, and the sunlight is AM1.5G. The sphere is far smaller than the wavelength, and a value for a range is a mean over photon energy. The dip is the lowest clear local minimum from 390 to 750 nm, and its place is only rough.", "The lowest plasmon is taken as the first energy at which ε₁ rises through zero with an ε₂ under 2, or under 5 if that zero is sharp. The strongest peak of energy loss can lie far higher. Over 8 eV ε₁ often grazes zero, so the plasmon can be many eV wide, and another zero could have counted. Its energy hasn't been tested against measurement."], "caution": "The crystal's structure or ground state is in some doubt; see the notes after the results.", "structure": {"cell": {"a": 6.258}, "sites": [["Mg", "4a", 0, 0, 0], ["Nb", "4b", 0.5, 0.5, 0.5], ["Rh", "8c", 0.25, 0.25, 0.25]], "relaxed_in": "r²SCAN", "starting_structure": "a calculated one from the Open Quantum Materials Database"}, "values": {"unscreened_plasma_energy_of_free_electrons_eV": 3.58, "lowest_plasmon_eV": 13.11, "interband_onset_eV": null, "reflectance_percent": {"450 nm": 55, "550 nm": 47, "633 nm": 42, "650 nm": 43}, "permittivity_at_633_nm": {"ε1": 8.2, "ε2": 14}, "dip_in_reflectance": {"wavelength_nm": 600, "reflectance_percent": 41}, "interband_ε2": {"0.5 eV": 89, "0.75 eV": 66, "1 eV": 30, "1.25 eV": 21, "1.5 eV": 17, "2 eV": 13, "3 eV": 21, "5 eV": 8.6}, "colour_CIELAB": {"L*": 74, "a*": -6, "b*": -8, "C*": 10}, "sunlight_absorbed_by_an_opaque_piece_percent": 45, "daylight_through_a_10_nm_film_percent": 24, "absorption_of_a_small_sphere_in_water_um2_per_um3": {"400 to 700 nm": 9.0, "700 to 1350 nm": 6.4}, "mean_interband_ε2_from_800_to_2500_nm": 42}, "ground_state": {"method": "r²SCAN", "program": "dft", "energy_above_hull_meV_per_atom": 28, "magnetic_order": "none"}, "notes_on_the_results": {"notes": ["The mean ε₁ first rises through zero at 0.36 eV, but with an ε₂ of 80 that is too damped to count as a plasmon. The lowest zero that is sharp, or has little loss, is the plasmon at 13.11 eV.", "Up to 8 eV, the mean ε₂ of the transitions between bands has local peaks of 92 at 0.6 eV and 30 at 2.5 eV. It is already over 1 at 0.3 eV, the lowest energy that is looked at, so no onset is given. A clear window, in which it stays under 1 just above the plasmon, is looked for only where the plasmon lies under 5 eV.", "Between 0.5 and 5 eV, a small sphere of it in water absorbs with its most prominent peak at 1.88 eV, where its cross-section for each volume is 9.1 μm² per μm³ and ε is 7.0 + 15i. By 5 eV that cross-section has risen further, to 50. The sphere's plasmon needs ε₁ near −3.5 and a small ε₂.", "The remaining notes are on the crystal's structure and ground state.", "Another structure of this formula, one from OQMD in space group I4/mmm, lies 14 meV per atom below the crystal."]}, "run_times": {"this_property": ["r²SCAN single point with independent-particle optics (4 atoms, 1,024 k-points, 35 empty bands, k·p interpolation between the k-points): 85 s on 4 vCPUs (AMD EPYC)."]}}